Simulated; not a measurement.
{"formula": "Ca2GdO3", "space_group": "P-3m1", "property": "electric field gradients and quadrupole couplings", "method": {"name": "r²SCAN", "program": "dft", "known_error": "In our tests on 74 crystals, none a known magnet or with a U, 83 quadrupole couplings lay typically 10% from the measured ones, but small ones can be far off, and in four salts with nearly degenerate d orbitals Fe's Mössbauer splittings were mostly 1.6 to 3 times too large."}, "notes": ["The gradients are for atoms at rest. Vzz is the tensor's principal value of largest size. A coupling is the size of eQVzz/h, for the isotope's tabulated quadrupole moment Q (Stone, IAEA, INDC(NDS)-0833, 2021). A site's number counts its element's sites in the structure's order.", "Spin–orbit coupling is left out, which can move the gradients at and beside Gd. In our tests it moved some heavy elements' by next to nothing, and Bi's in Bi₂Se₃ by over half.", "The gradient at Gd is less sure than the known error says: in our tests on three metals, Gd's was 0.4 to 1.6 times the measured one.", "The gradients are those of the magnetic state, whose order, uneven filling of the orbitals or slight distortion can give a site a gradient or an asymmetry that the structure's symmetry forbids. Where it makes a site's atoms differ, the largest is given. An NQR line leaves out the hyperfine field of that order, which would split it.", "The remaining notes are on the crystal's structure and ground state.", "Without a U, r²SCAN can turn an insulating oxide or halide with moments into a metal.", "r²SCAN can choose the wrong magnetic order in a metal."], "caution": "Some of these results are doubtful; see the notes after them.", "values": {"sites": {"Ca": {"Vzz_1e21_V_per_m2": -0.14, "asymmetry": 0.94, "isotope": "43Ca", "quadrupole_coupling_size_MHz": 0.141, "highest_NQR_line_MHz": 0.027}, "Gd": {"Vzz_1e21_V_per_m2": -3.55, "asymmetry": 0.18, "isotope": "155Gd", "quadrupole_coupling_size_MHz": 109, "highest_NQR_line_MHz": 54.8}, "O1": {"Vzz_1e21_V_per_m2": 0.09, "asymmetry": 0.79, "Vzz_axis": "at 51° to its shortest bond (to Ca)", "isotope": "17O", "quadrupole_coupling_size_MHz": 0.057, "highest_NQR_line_MHz": 0.016}, "O2": {"Vzz_1e21_V_per_m2": 0.05, "asymmetry": 0.38, "Vzz_axis": "at 71° to its shortest bond (to Ca)", "isotope": "17O", "quadrupole_coupling_size_MHz": 0.033, "highest_NQR_line_MHz": 0.01}}}, "structure": {"cell": {"a": 3.387, "c": 8.444}, "sites": [["Ca", "2d", "1/3", "2/3", 0.3371], ["Gd", "1a", 0, 0, 0], ["O", "1b", 0, 0, 0.5], ["O", "2d", "1/3", "2/3", 0.8279]], "relaxed_in": "r²SCAN", "starting_structure": "a calculated one from the Open Quantum Materials Database"}, "ground_state": {"method": "r²SCAN", "program": "dft", "energy_above_hull_meV_per_atom": 73, "magnetic_order": "antiferromagnetic"}, "notes_on_the_results": {"notes": ["By Löwdin's projections, O1's p orbital along the axis of Vzz holds 1.69 electrons, and the two across it 1.69 each on average; O2's p orbital along the axis of Vzz holds 1.66 electrons, and the two across it 1.66 each on average. These counts move charge from anions to cations, so they compare only between sites with like neighbours, and to about 0.03 electron. In our tests an imbalance of under 0.2 electron followed the gradient poorly.", "At Ca and Gd, a coarser mesh of k-points may change the gradient by up to a quarter, or by 0.04 × 10²¹ V/m² where it is small.", "Where the asymmetry is near 1, Vzz's sign and axis say little.", "The remaining notes are on the crystal's structure and ground state.", "A non-collinear magnetic order, of which none was calculated, is likely to be lower.", "In its magnetic order, a distortion shifts atoms by up to 0.01 Å, which is averaged out in the structure that is given."]}, "run_times": {"this_property": ["r²SCAN single point with electric field gradients, 2 runs (24 atoms, spin-polarised): 46 s (294 k-points) and 67 s (560 k-points) on 16 vCPUs (AMD EPYC).", "r²SCAN single point (24 atoms, 288 k-points, spin-polarised): 58 s on 16 vCPUs (AMD EPYC).", "Together these used 46 vCPU-minutes."]}}